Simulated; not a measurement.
{"property": "how strain changes a point defect's energies", "host": "rhombohedral LaAlO3", "formula": "LaAlO3", "defect": "Ca on a site of La paired with Ca on a site of La", "symbol": "Ca_La–Ca_La", "method": "Plane-wave PAW DFT, in a supercell of 160 sites with one k-point away from Γ, Gaussian smearing of 0.01 eV and no symmetry, at 0 K and without vibrations, dispersion or spin–orbit coupling. Each charge starts from its own lowest site, structure and spin, which a search of many sites, rebonded shapes and random moves had found in r²SCAN and HSE06, without strain and with an older build. At the charges 0 and +1 the start is instead a lower state that another HSE06 run had found. HSE06 relaxed the atoms to 0.005 eV/Å without strain, and to 0.01 at each strain of the series. DD-r²SCAN, r²SCAN and HSEsol each moved the atoms again, without strain. Each method has its own lattice and elastic constants, and its cutoff's middle is 510 eV in HSE06, 570 eV in DD-r²SCAN, 570 eV in r²SCAN and 570 eV in HSEsol. DD-r²SCAN is a dielectric-dependent global hybrid on r²SCAN, whose 22.6% of exact exchange is the inverse of r²SCAN's optical permittivity. Each relaxed cell was searched for lower electronic states, with an open shell's net spin held. A strained one starts from the unstrained structure and magnetic order, so another form may come lower under strain. Dipoles come from the stress less the perfect supercell's, averaged over the defect's own symmetry. Charged formation energies have Kumagai and Oba's correction, with r²SCAN's static permittivity and its slope in the strain. Their dipoles take the band edge's own slope, in place of the program's estimated offset.", "known_error": "Against measurements, and as a share of their mean size, HSE06 missed the volumes of 12 dopants in Si, Ge, GaAs and diamond by 20% on average, the pressure shifts of 16 levels in Si, Ge, GaAs and InP by 19%, and the traceless dipoles of 6 defects in Si and diamond by 26%, with every clear sign right. Most of those levels' shifts are largely the band's own. No other host was checked, and so no oxide or nitride.", "definitions": "Strain and stress are positive in tension. The conventional cell's a lies along x and its b in the plane of x and y, and tensors are listed as xx, yy, zz, yz, xz and xy. The elastic dipole is minus the formation energy's slope in the strain, with the atoms' chemical potentials fixed. The relaxation volume is that energy's slope in the pressure, where 1 Å³ is 6.24 meV/GPa. It's the crystal's change of volume at a fixed number of sites. An atom's listed neighbours are only its nearest, and may leave out bonds that are over about a tenth longer. A charged defect's values depend on where its electrons go, and have the Fermi level tied to the valence band's top unless they name the conduction band. Where a strain splits either edge, dipoles and slopes take its mean, while the series takes the highest valence state and the lowest conduction one. Under biaxial strain the crystal is a film on the named plane with a free face, and under uniaxial stress a bar along the named direction with free sides, both by linear elasticity. Slopes are for the printed orientation under each equivalent plane or direction. The series takes at each sign the one that lowers the energy most, as if the defect could turn. Each charge is oriented and turned by itself, so the difference of two charges' printed slopes needn't be a level's. The values hold only for the printed form and its copies under the host's symmetry. Any form on an unlike site or along an unlike bond wasn't strained, though it can lie close in energy and have slopes of the other sign.", "notes": ["This host's stress is far from linear in a strain of 1%, so its elastic constants, and the volumes and slopes that rest on them, are rough.", "By the search and further runs it can also take the charge -2, at which it wasn't strained.", "All the methods share a supercell and k-point that needn't have the host's symmetry. Where an unpaired electron has nearly equal orbitals to choose from, that can pick one or turn the dipole.", "r²SCAN has no value for the charge +1, since its spin was shared out differently.", "The series has no value for the charge +1 at a biaxial strain of -2% and a biaxial strain of -1%, since the whole supercell distorted, so the strained host may not be stable around it.", "At a biaxial strain of -2% in HSE06, the charge 0 may have changed its form, as an atom moved 0.19 Å and its energy is 228 meV higher than the stresses account for.", "The series has no value for the charge 0 at a biaxial strain of -1%, since the whole supercell distorted, so the strained host may not be stable around it.", "r²SCAN has no value for the charge -1, since a carrier spread over the supercell.", "The series has no value for the charge -1 at a biaxial strain of -2% and a biaxial strain of -1%, since the whole supercell distorted, so the strained host may not be stable around it."], "host_crystal": {"space_group": "R-3c", "a_b_c_Å": {"HSE06": [5.359, 5.359, 13.07], "DD-r²SCAN": [5.341, 5.341, 13.046], "r²SCAN": [5.369, 5.369, 13.111], "HSEsol": [5.32, 5.32, 12.979]}, "volume_per_atom_Å3": {"HSE06": 10.83, "DD-r²SCAN": 10.74, "r²SCAN": 10.91, "HSEsol": 10.6}, "bulk_modulus_GPa": {"HSE06": 200, "DD-r²SCAN": 211, "r²SCAN": 200, "HSEsol": 211}, "elastic_constants_in_HSE06_GPa": {"C11": 333, "C12": 166, "C13": 95, "C14": 47, "C24": -47, "C33": 425, "C44": 115, "C56": 47, "C66": 83}, "band_gap_eV": {"HSE06": 5.46, "DD-r²SCAN": 6.22, "r²SCAN": 4.39, "HSEsol": 5.35}, "gap_under_pressure_meV_per_GPa": {"HSE06": -9.1, "DD-r²SCAN": -8.3, "r²SCAN": -5.9, "HSEsol": -11.1}, "dipole_to_add_per_unit_charge_for_the_conduction_band_in_HSE06_eV": [-3.9, -3.9, 2.6, 0.0, 0.0, 0.0]}, "states": [{"charge": 1, "net_spin_μB": 1, "structure_in_HSE06": {"point_group_within_0.04_Å": "1", "in_words": "One Ca has 8 O at 2.34 to 2.74 Å and 4 Al at 3.07 to 3.21 Å, and lies 0.22 Å from a site of La, which in the perfect crystal has 12 neighbours at a mean 2.68 Å. One Ca has 10 O at 2.36 to 2.80 Å and 4 Al at 3.10 to 3.19 Å, and lies 0.21 Å from a site of La, which in the perfect crystal has 12 neighbours at a mean 2.68 Å. One O lies between the sites, with 1 O at 1.48 Å, 1 Al at 1.86 Å and 2 Ca at 2.34 to 2.36 Å. A site of O, which in the perfect crystal has 6 neighbours at a mean 2.42 Å, is empty, with 2 Al at 2.06 to 2.07 Å, 1 Ca at 2.66 Å, 2 La at 2.77 to 2.92 Å and 1 Ca at 2.85 Å from its middle. The largest moments, in μB, are 0.57 on O, 0.13 on O and 0.10 on O.", "nearest_atoms_Å": ["Ca -1.93 0.72 -0.71", "Ca 1.04 -0.96 1.71", "O 0.13 -0.38 -0.36", "O -0.32 -1.77 -0.62", "Al 1.01 -0.99 -1.89", "Al 0.91 2.30 0.56", "O -3.05 2.80 -0.68", "O 2.16 -3.07 1.54", "O 2.34 -0.32 3.70", "O 2.11 1.22 1.46", "O -2.99 -1.51 -0.57", "O -0.32 2.92 -0.69", "O -0.37 -0.12 3.61", "O -3.18 0.01 -2.80", "O -0.45 -0.29 -2.87", "O -3.17 1.26 1.54", "O 0.77 -2.53 3.80", "O -1.62 2.21 -2.90", "O -1.67 -0.90 1.51", "O -4.63 0.61 -0.61"]}, "Bader_charges_and_volumes_in_HSE06": "Ca +1.63 e and 11.2 Å³; Ca +1.63 e and 11.3 Å³; O -0.82 e and 11.3 Å³; the perfect host's Al +2.59 e and 3.1 Å³; the perfect host's La +2.19 e and 16.3 Å³; the perfect host's O -1.59 e and 11.6 Å³", "elastic_dipole_eV": {"HSE06": [0.1, -3.4, 3.8, -2.2, -1.7, -5.4], "DD-r²SCAN": [-0.3, -5.9, 3.9, -2.6, -0.8, -5.7], "HSEsol": [-0.5, -4.4, 3.8, -2.6, -1.5, -6.2]}, "relaxation_volume_Å3": {"HSE06": 0.1, "DD-r²SCAN": -0.7, "HSEsol": -0.4}, "relaxation_volume_with_the_Fermi_level_at_the_conduction_band_Å3": {"HSE06": -1.4, "DD-r²SCAN": -2.0, "HSEsol": -2.2}, "slopes_of_the_formation_energy": {"meV_per_%_of_biaxial_strain": {"(0 0 1)": {"HSE06": 51, "DD-r²SCAN": 79, "HSEsol": 67}}, "meV_per_%_of_strain_under_uniaxial_stress": {"[1 0 0]": {"HSE06": -30, "DD-r²SCAN": -40, "HSEsol": -39}, "[1 1 0]": {"HSE06": 95, "DD-r²SCAN": 120, "HSEsol": 116}, "[0 1 0]": {"HSE06": -32, "DD-r²SCAN": -23, "HSEsol": -40}}}}, {"charge": 0, "net_spin_μB": 0, "structure_in_HSE06": {"point_group_within_0.1_Å": "1", "in_words": "One Ca has 7 O at 2.34 to 2.58 Å, 1 O at 2.77 Å and 4 Al at 3.06 to 3.20 Å, and lies 0.19 Å from a site of La, which in the perfect crystal has 12 neighbours at a mean 2.68 Å. One Ca has 9 O at 2.34 to 2.83 Å and 4 Al at 3.06 to 3.22 Å, and lies 0.23 Å from a site of La, which in the perfect crystal has 12 neighbours at a mean 2.68 Å. One O lies between the sites, with 1 O at 1.48 Å, 1 Al at 1.86 Å and 2 Ca at 2.34 Å. A site of O, which in the perfect crystal has 6 neighbours at a mean 2.42 Å, is empty, with 2 Al at 2.07 Å, 2 Ca at 2.71 to 2.84 Å and 2 La at 2.77 to 2.91 Å from its middle.", "nearest_atoms_Å": ["Ca -1.93 0.68 -0.63", "Ca 0.95 -0.94 1.71", "O 0.16 -0.35 -0.41", "O -0.29 -1.74 -0.64", "Al 1.06 -1.00 -1.91", "Al 0.97 2.29 0.55", "O -3.01 2.81 -0.69", "O -2.99 -1.54 -0.61", "O -3.12 1.25 1.49", "O 2.18 1.18 1.40", "O 2.37 -0.30 3.67", "O 2.22 -3.08 1.52", "O -1.57 -0.98 1.61", "O 0.77 -2.49 3.72", "O -0.28 2.96 -0.66", "O -0.32 0.00 3.75", "O -3.12 -0.02 -2.82", "O -4.60 0.62 -0.66", "O -1.53 2.18 -2.88", "La 0.92 2.23 -2.90"]}, "Bader_charges_and_volumes_in_HSE06": "Ca +1.63 e and 11.2 Å³; Ca +1.63 e and 11.3 Å³; O -0.83 e and 11.3 Å³", "elastic_dipole_eV": {"HSE06": [1.4, -5.5, 4.1, -0.1, -0.8, -3.0], "DD-r²SCAN": [0.5, -6.9, 3.2, -0.1, -0.4, -4.1], "r²SCAN": [0.3, -6.7, 2.8, -0.1, -0.6, -3.7], "HSEsol": [1.3, -6.1, 3.8, -0.4, -0.6, -3.5]}, "relaxation_volume_Å3": {"HSE06": 0.0, "DD-r²SCAN": -0.9, "r²SCAN": -1.0, "HSEsol": -0.4}, "slopes_of_the_formation_energy": {"meV_per_%_of_biaxial_strain": {"(0 0 1)": {"HSE06": 59, "DD-r²SCAN": 78, "r²SCAN": 76, "HSEsol": 66}}, "meV_per_%_of_strain_under_uniaxial_stress": {"[1 0 0]": {"HSE06": -42, "DD-r²SCAN": -39, "r²SCAN": -38, "HSEsol": -51}, "[1 1 0]": {"HSE06": 77, "DD-r²SCAN": 99, "r²SCAN": 90, "HSEsol": 90}, "[0 1 0]": {"HSE06": 4, "DD-r²SCAN": -6, "r²SCAN": -1, "HSEsol": -3}}}}, {"charge": -1, "net_spin_μB": 1, "structure_in_HSE06": {"point_group_within_0.04_Å": "1", "in_words": "One Ca has 12 O at 2.44 to 2.96 Å and 4 Al at 3.19 to 3.20 Å, and lies on a site of La, which in the perfect crystal has 12 neighbours at a mean 2.68 Å. One Ca has 12 O at 2.44 to 2.96 Å and 4 Al at 3.16 to 3.21 Å, and lies on a site of La, which in the perfect crystal has 12 neighbours at a mean 2.68 Å. The largest moments, in μB, are 0.56 on O, 0.16 on O and 0.14 on O.", "nearest_atoms_Å": ["Ca 1.35 0.77 -1.08", "Ca -1.35 -0.77 1.08", "O -3.79 -0.69 1.17", "O 3.79 0.86 -1.03", "O 0.05 -1.31 -0.97", "O -0.05 -2.86 1.21", "O 0.10 2.94 -0.97", "O -0.05 0.22 -3.16", "O -0.03 0.01 3.17", "O -0.03 1.46 1.07", "O -2.65 -1.62 -1.09", "O 2.64 -0.08 -3.27", "O 1.55 2.41 -3.20", "O -1.56 -2.24 3.35", "O -1.61 0.88 -1.05", "O 1.61 -0.71 1.19", "O 2.73 -1.63 -1.07", "O -2.74 -3.19 1.10", "O 2.62 1.80 1.23", "O -2.70 1.79 1.23"]}, "Bader_charges_and_volumes_in_HSE06": "Ca +1.64 e and 11.5 Å³; Ca +1.64 e and 11.5 Å³", "elastic_dipole_eV": {"HSE06": [-0.2, -9.6, -3.7, 2.8, -0.7, 0.5], "DD-r²SCAN": [-1.2, -9.8, -4.0, 2.7, -1.2, 0.9], "HSEsol": [0.2, -10.5, -3.9, 2.8, -0.7, 0.5]}, "relaxation_volume_Å3": {"HSE06": -3.6, "DD-r²SCAN": -3.8, "HSEsol": -3.6}, "relaxation_volume_with_the_Fermi_level_at_the_conduction_band_Å3": {"HSE06": -2.2, "DD-r²SCAN": -2.5, "HSEsol": -1.8}, "slopes_of_the_formation_energy": {"meV_per_%_of_biaxial_strain": {"(0 0 1)": {"HSE06": 81, "DD-r²SCAN": 93, "HSEsol": 85}}, "meV_per_%_of_strain_under_uniaxial_stress": {"[1 0 0]": {"HSE06": -37, "DD-r²SCAN": -27, "HSEsol": -50}, "[1 1 0]": {"HSE06": 34, "DD-r²SCAN": 28, "HSEsol": 37}, "[0 1 0]": {"HSE06": 56, "DD-r²SCAN": 65, "HSEsol": 60}}}}], "levels": [{"transition": "(+1/0)", "above_the_valence_band_eV": {"HSE06": 0.29, "DD-r²SCAN": 0.75, "HSEsol": 0.26}, "growth_of_its_distance_from_the_valence_band_meV_per_GPa": {"HSE06": -1, "DD-r²SCAN": -1, "HSEsol": 0}, "growth_of_its_distance_from_the_conduction_band_meV_per_GPa": {"HSE06": -8, "DD-r²SCAN": -7, "HSEsol": -11}}, {"transition": "(0/-1)", "above_the_valence_band_eV": {"HSE06": 0.73, "DD-r²SCAN": 0.98, "HSEsol": 0.74}, "growth_of_its_distance_from_the_valence_band_meV_per_GPa": {"HSE06": -22, "DD-r²SCAN": -18, "HSEsol": -20}, "growth_of_its_distance_from_the_conduction_band_meV_per_GPa": {"HSE06": 13, "DD-r²SCAN": 10, "HSEsol": 9}}], "agreement_of_the_methods": "Each of the defect's volumes and slopes has 3 to 4 methods. Of the 18 that aren't close to zero, they agree on every sign, and their range is a median 26% of the largest size. They agree on the order of the charges' volumes. With r²SCAN in a supercell of 330 sites with its own shape and k-point, the relaxation volume of the charge 0 is -1.1 Å³ against -1.0, which differs by 1% of the host's volume per atom. Its dipole's components change by up to 0.8 eV and its principal values by 0.3, of at most 8.2.", "series_in_HSE06": {"hydrostatic_pressure": {"volume_change_%": [-1.5, 0.0, 1.5], "pressure_GPa": [3.1, 0.0, -2.89], "band_gap_eV": [5.426, 5.456, 5.486], "charge_+1": {"change_in_formation_energy_meV": [-7, 0, -8], "the_same_at_the_conduction_band_meV": [-37, 0, 22], "mean_distance_from_Ca_to_its_5_nearest_O_Å": [2.442, 2.45, 2.458]}, "charge_0": {"change_in_formation_energy_meV": [-8, 0, -5], "mean_distance_from_Ca_to_its_7_nearest_O_Å": [2.485, 2.494, 2.503], "mean_distance_from_Ca_to_its_5_nearest_O_Å": [2.446, 2.453, 2.461]}, "charge_-1": {"change_in_formation_energy_meV": [-72, 0, 65], "mean_distance_from_Ca_to_its_8_nearest_O_Å": [2.58, 2.59, 2.599]}, "(+1/0)_above_the_valence_band_eV": [0.291, 0.292, 0.294], "(0/-1)_above_the_valence_band_eV": [0.669, 0.733, 0.803]}, "biaxial_strain_on_(0 0 1)": {"strain_%": [-2.0, -1.0, 0.0, 1.0, 2.0], "stress_GPa": [-9.81, -4.72, 0.0, 4.4, 8.5], "volume_change_per_unit_strain": 1.55, "band_gap_eV": [5.244, 5.36, 5.456, 5.516, 5.526], "rise_of_the_valence_top_beyond_its_mean_slope_meV": [13, 3, 0, 23, 87], "charge_+1": {"change_in_formation_energy_meV": [null, null, 0, 34, 53], "the_same_at_the_conduction_band_meV": [null, null, 0, 94, 123], "mean_distance_from_Ca_to_its_5_nearest_O_Å": [null, null, 2.45, 2.455, 2.462]}, "charge_0": {"change_in_formation_energy_meV": [-152, null, 0, 36, 36], "mean_distance_from_Ca_to_its_7_nearest_O_Å": [2.53, null, 2.494, 2.496, 2.502], "mean_distance_from_Ca_to_its_5_nearest_O_Å": [2.539, null, 2.453, 2.468, 2.478]}, "charge_-1": {"change_in_formation_energy_meV": [null, null, 0, 30, -8], "mean_distance_from_Ca_to_its_8_nearest_O_Å": [null, null, 2.59, 2.596, 2.603]}, "(+1/0)_above_the_valence_band_eV": [null, null, 0.292, 0.294, 0.275], "(0/-1)_above_the_valence_band_eV": [null, null, 0.733, 0.727, 0.689]}, "uniaxial_stress_along_[1 0 0]_unless_another_is_named": {"strain_%": [-1.0, 0.0, 1.0], "stress_GPa": [-2.82, 0.0, 3.0], "volume_change_per_unit_strain": 0.34, "band_gap_eV": [4.99, 5.456, 5.163], "rise_of_the_valence_top_beyond_its_mean_slope_meV": [78, 0, 32], "charge_+1": {"direction": ["[1 1 0]", null, "[0 1 0]"], "change_in_formation_energy_meV": [4, 0, 23], "the_same_at_the_conduction_band_meV": [-462, 0, -270], "mean_distance_from_Ca_to_its_5_nearest_O_Å": [2.455, 2.45, 2.464]}, "charge_0": {"direction": ["[1 1 0]", null, "[1 0 0]"], "change_in_formation_energy_meV": [-62, 0, -14], "mean_distance_from_Ca_to_its_7_nearest_O_Å": [2.508, 2.494, 2.516], "mean_distance_from_Ca_to_its_5_nearest_O_Å": [2.449, 2.453, 2.432]}, "charge_-1": {"direction": ["[0 1 0]", null, "[1 0 0]"], "change_in_formation_energy_meV": [-105, 0, -34], "mean_distance_from_Ca_to_its_8_nearest_O_Å": [2.595, 2.59, 2.591]}, "(+1/0)_above_the_valence_band_eV": [0.225, 0.292, 0.255], "(0/-1)_above_the_valence_band_eV": [0.69, 0.733, 0.714]}}, "run_times": ["HSE06 relaxation and search for lower states of the perfect supercell, in the DFT code (160 atoms): 37 s on one H200.", "HSE06 relaxation and search for lower states, in the DFT code, 3 runs (160 atoms): 33 to 42 s each on one H100.", "HSE06 relaxations and searches for lower states under strain of the perfect supercell, in the DFT code, 5 runs (160 atoms): 50 to 96 s each on one H200.", "HSE06 relaxations and searches for lower states under strain, in the DFT code, 3 runs (160 atoms): 209 to 279 s each on one H100.", "DD-r²SCAN relaxation and search for lower states of the perfect supercell, in the DFT code (160 atoms): 49 s on one H200.", "DD-r²SCAN relaxation and search for lower states, in the DFT code, 3 runs (160 atoms): 42 to 60 s each on one H100.", "r²SCAN relaxation and search for lower states of the perfect supercell, in the DFT code (160 atoms): 339 s on 8 vCPUs (AMD EPYC).", "r²SCAN relaxation and search for lower states, in the DFT code, 3 runs (160 atoms): 269 to 1,294 s each on 8 vCPUs (AMD EPYC 9755).", "HSEsol relaxation and search for lower states of the perfect supercell, in the DFT code (160 atoms): 37 s on one H200.", "HSEsol relaxation and search for lower states, in the DFT code, 3 runs (160 atoms): 41 to 49 s each on one H100.", "r²SCAN relaxation and search for lower states of the perfect supercell, in the DFT code (330 atoms): 1,852 s on 16 vCPUs (Intel Xeon).", "r²SCAN relaxation and search for lower states, in the DFT code, 3 runs (330 atoms): 733 to 2,944 s each on 16 vCPUs (AMD EPYC 9755, Intel Xeon 6975P-C)."]}